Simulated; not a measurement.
{"formula": "Sc4CSeS2", "space_group": "P2/m", "property": "electric field gradients and quadrupole couplings", "method": {"name": "r²SCAN", "program": "dft", "known_error": "In our tests on 74 crystals, 83 quadrupole couplings of various elements lay typically 10% from the measured ones, and within 25% four times in five, though small ones can be far off."}, "notes": ["The gradients are for atoms at rest. Vzz is the tensor's principal value of largest size. A coupling is the size of eQVzz/h, for the isotope's tabulated quadrupole moment Q (Stone, IAEA, INDC(NDS)-0833, 2021). A site's number counts its element's sites in the structure's order."], "caution": "Some of these results are doubtful; see the notes after them.", "structure": {"cell": {"a": 6.296, "b": 3.594, "c": 6.432, "beta": 109.01}, "sites": [["Sc", "2m", 0.2344, 0, 0.7867], ["Sc", "2n", 0.2179, 0.5, 0.2111], ["C", "1a", 0, 0, 0], ["Se", "1f", 0, 0.5, 0.5], ["S", "1e", 0.5, 0.5, 0], ["S", "1g", 0.5, 0, 0.5]], "relaxed_in": "r²SCAN", "starting_structure": "a calculated one from the Alexandria database"}, "values": {"sites": {"Sc1": {"Vzz_1e21_V_per_m2": -1.54, "asymmetry": 0.44, "Vzz_axis": "towards a neighbouring C", "isotope": "45Sc", "quadrupole_coupling_size_MHz": 8.19, "highest_NQR_line_MHz": 1.72}, "Sc2": {"Vzz_1e21_V_per_m2": 1.32, "asymmetry": 0.29, "Vzz_axis": "along its bonds to S and Se", "isotope": "45Sc", "quadrupole_coupling_size_MHz": 7.04, "highest_NQR_line_MHz": 1.5}, "C": {"Vzz_1e21_V_per_m2": -0.31, "asymmetry": 0.23}, "Se": {"Vzz_1e21_V_per_m2": 3.78, "asymmetry": 0.72}, "S1": {"Vzz_1e21_V_per_m2": -0.91, "asymmetry": 0.86, "isotope": "33S", "quadrupole_coupling_size_MHz": 1.52, "highest_NQR_line_MHz": 0.852}, "S2": {"Vzz_1e21_V_per_m2": -1.79, "asymmetry": 0.91, "isotope": "33S", "quadrupole_coupling_size_MHz": 3.0, "highest_NQR_line_MHz": 1.7}}}, "ground_state": {"method": "r²SCAN", "program": "dft", "energy_above_hull_meV_per_atom": 50, "magnetic_order": "none"}, "notes_on_the_results": {"notes": ["At C, Se, S1 and S2, a coarser mesh of k-points may change the gradient by up to a quarter, or by 0.04 × 10²¹ V/m² where it is small.", "Where the asymmetry is near 1, Vzz's sign and axis say little."]}, "run_times": {"this_property": ["r²SCAN single point with electric field gradients, 2 runs (8 atoms): 22 s (1,296 k-points) and 41 s (2,904 k-points) on 16 vCPUs (Intel Xeon)."]}}